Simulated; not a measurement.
{"formula": "Sc2Rh5Ga", "space_group": "Pbam", "property": "orbital make-up of the electronic states", "method": {"name": "r²SCAN, with Löwdin's projections of the states", "program": "our DFT code", "known_error": "In our tests on 61 crystals, our DFT code and VASP agreed within 0.05 eV on a centre and 1 point on a share nine times in ten, but another choice of orbitals often changes a share by 10 to 60% of itself, and typically moves a centre by 0.1 eV, or by 0.3 for an early metal's d and 0.7 for a metal's p."}, "notes": ["Our DFT code projects the states on free atoms' orbitals, made orthogonal by Löwdin's method, and our own script averages over energy, so counts and shares are approximate.", "A shell's centre is the mean energy of the middle 80% of its filled states, over all its element's atoms, and its marks are the means around their 10% and 90% points. Its count includes its share of the bonds, so a formally empty shell has one too.", "Energies are from the Fermi level, and states are counted down to −12 eV, or −17 for Sc 3d, Ga 4s and Ga 4p. A shell may have gaps between its marks, so its centre is a mean and needn't be a level. Weight in a distant band can pull a mark far out, and the centre too.", "Densities of states are of both spins, and are converged to about 5%, except beside narrow peaks and in dips. Those at the Fermi level are averaged over about 0.1 eV, so beside a steep edge they take in its tail.", "The rest of the states lies in shells that aren't named, such as most elements' outer s, or in no orbital, as between the atoms. Most metals' empty p shells aren't projected on, so their neighbours' counts and shares take in part of that weight.", "The d shell of Sc is wide enough to take in part of the neighbours' states, so its weight in the filled states and at the Fermi level can be too high."], "structure": {"cell": {"a": 5.434, "b": 10.742, "c": 4.064}, "sites": [["Sc", "4g", 0.1842, 0.1384, 0], ["Rh", "2b", 0, 0, 0.5], ["Rh", "4g", 0.1879, 0.3906, 0], ["Rh", "4h", 0.0678, 0.7497, 0.5], ["Ga", "2d", 0, 0.5, 0.5]], "relaxed_in": "r²SCAN", "starting_structure": "a calculated one from the Alexandria database"}, "values": {"filled_shells": {"Sc 3d": {"electrons_per_atom": 1.8, "centre_eV": -2.47, "lower_mark_eV": -4.4, "upper_mark_eV": -0.5}, "Rh 4d": {"electrons_per_atom": 8.3, "centre_eV": -2.37, "lower_mark_eV": -4.1, "upper_mark_eV": -0.7}, "Ga 4s": {"electrons_per_atom": 1.1, "centre_eV": -7.12, "lower_mark_eV": -8.1, "upper_mark_eV": -2.8}, "Ga 4p": {"electrons_per_atom": 2.3, "centre_eV": -3.22, "lower_mark_eV": -5.0, "upper_mark_eV": -0.6}}, "states_at_the_fermi_level_per_eV_per_atom": 0.68, "mean_states_per_eV_per_atom_in_ranges_from_the_fermi_level": {"−1.5 to 0 eV": 1.24, "−0.3 to 0 eV": 0.78, "0 to 0.3 eV": 0.63, "0 to 1.5 eV": 0.34}, "shares_at_the_fermi_level_percent": {"Rh 4d": 70, "Sc 3d": 11, "Ga 4p": 6, "Ga 4s": 1, "the rest": 12}, "states_at_the_fermi_level_per_eV_per_atom_of_its_element": {"Sc 3d": 0.3, "Rh 4d": 0.76, "Ga 4s": 0.042, "Ga 4p": 0.33}}, "ground_state": {"method": "r²SCAN", "program": "our DFT code", "energy_above_hull_meV_per_atom": 22, "magnetic_order": "none"}, "notes_on_the_results": {"notes": ["Within 1.5 eV of the Fermi level the density of states, per eV and atom and averaged over about 0.1 eV, is highest (1.83) at −1.40 eV. Within 1.5 eV of the Fermi level it is lowest (0.065) at the upper end of that range."]}, "run_times": {"this_property": ["Our DFT code, r²SCAN single point with density of states (16 atoms, 252 k-points, 1,152-point k-mesh for the density of states): 85 s on 16 vCPUs (Intel Xeon)."]}}